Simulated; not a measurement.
{"formula": "CsVO(PO4)", "space_group": "P2_12_12_1", "property": "electronic permittivity and Born charges", "method": {"name": "HSE06 perturbation theory, with the ions held, on the structure from r²SCAN+U (U = 1 eV on V), in its magnetic order", "program": "dft", "known_error": "In our tests of HSE06 on 15 magnetic insulators, beside four in which it gave no value or didn't finish, the electronic permittivity was typically 6% from the measured one, and no crystal's mean error was much over 10%, except in two compounds of Eu, whose values were 20 and 51% too high."}, "notes": ["The indices and the reflectance, at normal incidence, hold well below the gap and above the vibrations, and the polarisability is by Clausius and Mossotti's relation. A single permittivity is a mean over directions, and the single index and the reflectance follow from the mean electronic permittivity. The principal indices are listed lowest first, and the birefringence is their spread.", "Tensors have x along a and y in the plane of a and b, and a Born tensor is that of the atom at its site's listed position, with a row for each direction of the field. An element's sites are numbered in the structure's order.", "The structure's stability wasn't tested in HSE06.", "The remaining notes are on the crystal's structure and ground state.", "r²SCAN+U can choose the wrong magnetic order, or give one to a crystal that really has none.", "A U can give moments to a compound with one d electron that really has none, as it does the metal SrVO₃, and VO₂, whose ions really pair."], "caution": "The crystal's structure or ground state is in some doubt; see the notes after the results.", "values": {"electronic_permittivity": 2.58, "refractive_index": 1.61, "principal_refractive_indices": [1.576, 1.616, 1.626], "birefringence": 0.049, "reflectance_below_the_gap": 0.054, "electronic_polarisability_Å3_per_formula_unit": 11.4, "electronic_permittivity_tensor": [[2.61, 0, 0], [0, 2.49, 0], [0, 0, 2.64]], "born_charges_e": [{"site": "Cs", "mean": 1.36, "tensor": [[1.44, 0.09, 0.1], [0, 1.39, -0.08], [-0.01, -0.01, 1.24]]}, {"site": "V", "mean": 3.12, "tensor": [[3.1, -0.05, -0.45], [0.06, 2.78, -0.06], [-0.21, -0.35, 3.49]]}, {"site": "P", "mean": 3.58, "tensor": [[3.57, 0.73, 0.82], [1.16, 3.06, -0.37], [-0.08, -0.58, 4.12]]}, {"site": "O1", "mean": -1.77, "tensor": [[-2.08, 1.13, 0.18], [1.2, -1.94, -0.51], [0.29, -0.58, -1.31]]}, {"site": "O2", "mean": -1.27, "tensor": [[-1.62, 0.61, -0.34], [0.58, -1.21, 0.34], [-0.26, 0.25, -1.0]]}, {"site": "O3", "mean": -1.57, "tensor": [[-1.72, 0.06, -0.53], [-0.02, -1.25, -0.33], [-0.4, -0.29, -1.74]]}, {"site": "O4", "mean": -1.56, "tensor": [[-1.62, 0.02, 0.58], [-0.01, -1.43, 0.28], [0.43, 0.3, -1.62]]}, {"site": "O5", "mean": -1.89, "tensor": [[-1.06, 0.11, -0.33], [-0.07, -1.41, 1.06], [-0.07, 1.16, -3.2]]}]}, "structure": {"cell": {"a": 7.391, "b": 7.702, "c": 9.758}, "sites": [["Cs", "4a", 0.1311, 0.1357, 0.336], ["V", "4a", 0.1113, 0.5691, 0.5399], ["P", "4a", 0.1579, 0.3647, 0.8446], ["O", "4a", 0.0129, 0.7529, 0.6586], ["O", "4a", 0.0507, 0.9588, 0.0257], ["O", "4a", 0.1557, 0.5062, 0.9587], ["O", "4a", 0.1739, 0.7409, 0.3934], ["O", "4a", 0.1922, 0.4442, 0.7041]], "relaxed_in": "r²SCAN+U (U = 1 eV on V)", "starting_structure": "a measured one from the Crystallography Open Database"}, "ground_state": {"method": "r²SCAN+U", "program": "dft", "energy_above_hull_meV_per_atom": 0, "magnetic_order": "ferromagnetic", "kind_of_order_is_decided_in_this_method": false}, "notes_on_the_results": {"notes": ["The remaining notes are on the crystal's structure and ground state.", "The magnetic order is undecided, since the lowest states are too close to rank with confidence.", "The gap depends on the order: in r²SCAN+U and on the same k-points, another state, with opposed spins and no net moment, has a gap that is 0.07 eV wider."]}, "run_times": {"this_property": ["HSE06 single point (32 atoms, 8 k-points, spin-polarised): 5.1 min on 16 vCPUs (AMD EPYC).", "HSE06 DFPT permittivity and Born charges with their ground state (32 atoms, 8 k-points, further k-points of its own for the field's response, spin-polarised): 6.4 min on 32 vCPUs (AMD EPYC).", "Together these used 4.8 vCPU-hours."]}}